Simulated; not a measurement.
{"formula": "MnCo5Ge3", "space_group": "P6_3/mcm", "property": "relaxed structure and formation energy", "method": {"name": "r²SCAN", "program": "dft", "known_error": "On magnetic metals in our tests, it missed measured formation enthalpies by 0.08 eV per atom and volumes by 2% on average. Its competing phases and elements may have used any of our builds. Put on one zero, their energies agreed within 0.13 meV per atom in nine of ten, but about one magnetic run in fifty ended in another state."}, "notes": ["A learned potential took the relaxation's first steps, and DFT finished it. No distortion of lower symmetry was looked for, except any that an order of spins or orbitals brings, so the crystal may be unstable against one.", "The hull is built from a list of measured and predicted phases of these elements, in the same method. Most of those were relaxed by a learned potential and then loosely by DFT, which in a few left the potential's cell as it was.", "In our tests the cohesive energies of 22 transition metals missed by 0.4 eV per atom on average, and a compound carries its elements' errors in proportion.", "The states at the Fermi level are averaged over about 0.1 eV.", "A label such as Co1 counts that element's sites, in the structure's order.", "The formation energy is relative to antiferromagnetic δ-Mn (lower in r²SCAN than its usual form), ferromagnetic fcc Co (lower in r²SCAN than its usual form) and diamond Ge.", "Our list of phases has no other structure of this formula, so none was compared.", "r²SCAN puts the magnetic metals Cr, Fe and Co too low in energy beside many of their compounds, so one that has been made can seem unstable, most of all where that element is among its competing phases. In our tests, the formation energies of CoSb, Co₂P, Zr₂Co, HfCo₂, FeGe, FeSi and Cr₃Si lay about 0.1 to 0.2 eV per atom above measured ones, but those of Pt's alloys with Cr or Fe (CrPt₃, FePt, FePt₃ and Fe₃Pt) lay about as far below.", "r²SCAN can give a metal moments that are too large, or that the real one lacks, and can choose the wrong order."], "caution": "Some of these results are doubtful; see the notes after them.", "structure": {"cell": {"a": 6.986, "c": 5.046}, "sites": [["Mn", "2b", 0, 0, 0], ["Co", "4d", "1/3", "2/3", 0], ["Co", "6g", 0.3182, 0, 0.25], ["Ge", "6g", 0.6503, 0, 0.25]], "relaxed_in": "r²SCAN", "before_relaxation": {"source": "a calculated one from the Alexandria database", "space_group": "P6_3/mcm", "cell": {"a": 6.97, "c": 5.049}, "sites": [["Mn", "2b", 0, 0, 0], ["Co", "4d", "1/3", "2/3", 0], ["Co", "6g", 0.3247, 0, 0.25], ["Ge", "6g", 0.6554, 0, 0.25]]}}, "values": {"formation_energy_eV_per_atom": -0.018, "energy_above_hull_meV_per_atom": 149, "cohesive_energy_eV_per_atom": 4.3, "band_gap_eV": 0.0, "states_at_fermi_level_per_eV_per_atom": 0.39, "unenhanced_sommerfeld_coefficient_mJ_per_K2_per_mol_of_atoms": 0.91, "density_g_per_cm3": 8.84, "volume_Å3_per_atom": 11.85, "magnetic_order": "ferrimagnetic", "kind_of_order_is_decided_in_this_method": false, "net_moment_μB_per_formula_unit": 5.2, "dimensions_of_bonding": 3, "is_polar": false, "nearest_neighbours_Å": {"Co–Ge": 2.32, "Co–Co": 2.52, "Mn–Mn": 2.52}, "neighbours": {"Mn": "2 Mn at 2.52 Å, 6 Co at 2.56 Å and 6 Ge at 2.75 Å", "Co1": "8 Co (2 at 2.52 and 6 at 2.70 Å) and 6 Ge at 2.60 Å", "Co2": "5 Ge (1 at 2.32, 2 at 2.34 and 2 at 2.53 Å), 2 Mn at 2.56 Å and 4 Co at 2.70 Å", "Ge": "9 Co at 2.32 to 2.60 Å and 2 Mn at 2.75 Å"}, "shortest_distances_of_other_pairs_Å": {"Ge–Ge": 3.28}, "lowest_mixture_of_other_formulas": [{"formula": "CoGe", "space_group": "Pnma", "share_of_atoms": 0.444, "formation_energy_eV_per_atom": -0.104, "structure_is_by_analogy": true}, {"formula": "Co2MnGe", "space_group": "Fm-3m", "share_of_atoms": 0.444, "formation_energy_eV_per_atom": -0.272, "structure_is_from": "the Materials Project"}, {"formula": "Co", "share_of_atoms": 0.111}], "energy_above_that_mixture_meV_per_atom": 149}, "notes_on_the_results": {"notes": ["The magnetic order is undecided, since the lowest states are too close to rank with confidence.", "In its magnetic order, a distortion shifts atoms by up to 0.06 Å, which is averaged out in the structure that is given."]}, "run_times": {"relaxation_and_ground_state": ["The learned potential PET-OMat, first guess at the structure, which DFT may not use (18 atoms): 7 s on 4 vCPUs (AMD EPYC).", "r²SCAN single point, 17 runs (18 atoms, spin-polarised): from 27 s (80 k-points) to 5.2 min (288 k-points, light settings) on 4 vCPUs, summing to 36 min.", "r²SCAN single point, 7 runs (spin-polarised, light settings): from 4 s (36 atoms, 144 k-points) to 8 s (18 atoms, 288 k-points) on one H100 GPU, summing to 39 s.", "r²SCAN single point, 8 runs (spin-polarised): from 20 s to 1.9 min (both of those: 18 atoms, 288 k-points, light settings) on 16 vCPUs, summing to 7.7 min.", "r²SCAN relaxation, 4 runs (18 atoms, spin-polarised): from 33 s (162 k-points, 5 steps) to 4.3 min (216 k-points, 12 steps) on 16 vCPUs, summing to 8.4 min.", "r²SCAN relaxation (18 atoms, 216 k-points, spin-polarised, 6 steps): 6 s on one H100 GPU.", "r²SCAN relaxation (18 atoms, 216 k-points, spin-polarised, 10 steps): 5.7 min on 4 vCPUs (Intel Xeon Platinum 8488C).", "r²SCAN single point, 9 runs (18 atoms, 288 k-points, spin-polarised, light settings): 2.1 to 18 min each on 4 vCPUs, summing to 74 min.", "r²SCAN single point, 11 runs (18 atoms, 288 k-points, spin-polarised, light settings): 1.9 to 4.6 min each on 32 vCPUs (AMD EPYC), summing to 35 min.", "r²SCAN single point, 4 runs (18 atoms, 288 k-points, spin-polarised, light settings): 1.9 to 3.6 min each on one H100 GPU, summing to 9.4 min.", "r²SCAN single point, 5 runs (18 atoms, 288 k-points, spin-polarised, light settings): 87 s to 6.5 min each on 16 vCPUs, summing to 20 min.", "r²SCAN single point, with its SCF unconverged, 6 runs (18 atoms, 288 k-points, spin-polarised, light settings): 4.6 to 10 min each on 16 vCPUs (AMD EPYC), summing to 42 min.", "r²SCAN single point, with its SCF unconverged, 5 runs (18 atoms, 288 k-points, spin-polarised, light settings): 6.8 to 35 min each on 4 vCPUs (Intel Xeon 6975P-C), summing to 96 min.", "r²SCAN single point with band energies (18 atoms, 490 k-points, bands at 116 k-points, spin-polarised): 82 s on 16 vCPUs (AMD EPYC).", "Together these used 54 vCPU-hours and 10 min of an H100."]}}